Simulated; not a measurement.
{"formula": "Y4MgCu", "space_group": "F-43m", "property": "orbital make-up of the electronic states", "method": {"name": "r²SCAN, with Löwdin's projections of the states", "program": "our DFT code", "known_error": "In our tests on 61 crystals, our DFT code and VASP agreed within 0.05 eV on a centre and 1 point on a share nine times in ten, but another choice of orbitals often changes a share by 10 to 60% of itself, and typically moves a centre by 0.1 eV, or by 0.3 for an early metal's d and 0.7 for a metal's p."}, "notes": ["Our DFT code projects the states on free atoms' orbitals, made orthogonal by Löwdin's method, and our own script averages over energy, so counts and shares are approximate.", "A shell's centre is the mean energy of the middle 80% of its filled states, over all its element's atoms, and its marks are the means around their 10% and 90% points. Its count includes its share of the bonds, so a formally empty shell has one too.", "Energies are from the Fermi level, and states are counted down to −12 eV, or −17 for Y 4d. A shell may have gaps between its marks, so its centre is a mean and needn't be a level. Weight in a distant band can pull a mark far out, and the centre too.", "Densities of states are of both spins, and are converged to about 5%, except beside narrow peaks and in dips. Those at the Fermi level are averaged over about 0.1 eV, so beside a steep edge they take in its tail.", "The rest of the states lies in shells that aren't named, such as most elements' outer s, or in no orbital, as between the atoms. Most metals' empty p shells aren't projected on, so their neighbours' counts and shares take in part of that weight.", "The d shell of Y is wide enough to take in part of the neighbours' states, so its weight in the filled states and at the Fermi level can be too high."], "caution": "The crystal's structure or ground state is in some doubt; see the notes after the results.", "values": {"filled_shells": {"Y 4d": {"electrons_per_atom": 2.1, "centre_eV": -1.1, "lower_mark_eV": -3.2, "upper_mark_eV": -0.2}, "Cu 3d": {"electrons_per_atom": 9.6, "centre_eV": -3.42, "lower_mark_eV": -3.6, "upper_mark_eV": -3.2}}, "states_at_the_fermi_level_per_eV_per_atom": 1.03, "mean_states_per_eV_per_atom_in_ranges_from_the_fermi_level": {"−1.5 to 0 eV": 0.85, "−0.3 to 0 eV": 1.24, "0 to 0.3 eV": 0.77, "0 to 1.5 eV": 1.05}, "shares_at_the_fermi_level_percent": {"Y 4d": 74, "Cu 3d": 1, "the rest": 25}, "states_at_the_fermi_level_per_eV_per_atom_of_its_element": {"Y 4d": 1.14, "Cu 3d": 0.075}}, "structure": {"cell": {"a": 13.852}, "sites": [["Y", "16e", 0.099, 0.099, 0.099], ["Y", "24f", 0.3149, 0, 0], ["Y", "24g", 0.5623, 0.25, 0.25], ["Mg", "16e", 0.3289, 0.3289, 0.3289], ["Cu", "16e", 0.8932, 0.8932, 0.8932]], "relaxed_in": "r²SCAN", "starting_structure": "a calculated one from the Alexandria database"}, "ground_state": {"method": "r²SCAN", "program": "our DFT code", "energy_above_hull_meV_per_atom": 7, "magnetic_order": "ferromagnetic"}, "notes_on_the_results": {"notes": ["Within 1.5 eV of the Fermi level the density of states, per eV and atom and averaged over about 0.1 eV, is highest (1.59) at the upper end of that range. Within 1.5 eV of the Fermi level it is lowest (0.43) at −1.45 eV.", "The remaining notes are on the crystal's structure and ground state.", "DFT often gives a metal weak moments that the real one lacks, so this one's may not be real."]}, "run_times": {"this_property": ["Our DFT code, r²SCAN single point with density of states (24 atoms, 5×5×5 k-mesh, 9×9×9 k-mesh for the density of states, spin-polarised): 12 min on 16 vCPUs (Intel Xeon)."]}}